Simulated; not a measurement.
{"formula": "Th3Al2C2", "space_group": "I4/mmm", "property": "Bader charges", "method": {"name": "r²SCAN, with Bader's analysis of the density", "program": "our DFT code", "known_error": "In our tests on over 100 crystals, our DFT code's and VASP's mean charges of an element differed by 0.01 e in the median, and by about 0.3 e at most, in perchlorates, where our DFT code's match a calculation with all the electrons."}, "notes": ["Sites are numbered by element in the order of the structure's list, and are given only where an element's atoms differ by 0.05 e or more.", "A Bader charge is not an oxidation state: in a salt it's usually smaller, and in an alloy it also counts how the atoms share the space.", "Our own script averages the atoms' charges, and gives any maximum of the density on a bond between two like atoms of a non-metal or metalloid to those atoms.", "Electrons between the atoms, as in an electride, count as an atom's unless the density has a maximum there.", "The values leave out spin–orbit coupling."], "values": {"mean_charges_e": {"Th": 1.64, "Al": -0.14, "C": -2.33}, "charges_of_unlike_sites_e": {"Th1": 1.03, "Th2": 1.95}, "mean_basin_volumes_Å3": {"Th": 23.4, "Al": 21.4, "C": 17.2}}, "structure": {"cell": {"a": 3.768, "c": 20.786}, "sites": [["Th", "2a", 0, 0, 0], ["Th", "4e", 0, 0, 0.187], ["Al", "4e", 0, 0, 0.4047], ["C", "4e", 0, 0, 0.3059]], "relaxed_in": "r²SCAN", "starting_structure": "a calculated one, made by putting other elements into a structure from the Materials Project or the Crystallography Open Database and relaxing it with the learned potential PET-OMat"}, "ground_state": {"method": "r²SCAN", "program": "our DFT code", "energy_above_hull_meV_per_atom": 5, "magnetic_order": "none"}, "run_times": {"this_property": ["Our DFT code, r²SCAN single point with Bader charges (7 atoms, 675 k-points): 21 s on 4 vCPUs (Intel Xeon)."]}}